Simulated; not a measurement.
{"formula": "Co3P2", "space_group": "P-4m2", "property": "orbital make-up of the electronic states", "method": {"name": "r²SCAN, with Löwdin's projections of the states", "program": "our DFT code", "known_error": "In our tests on 61 crystals, our DFT code and VASP agreed within 0.05 eV on a centre and 1 point on a share nine times in ten, but another choice of orbitals often changes a share by 10 to 60% of itself, and typically moves a centre by 0.1 eV, or by 0.3 for an early metal's d and 0.7 for a metal's p."}, "notes": ["Our DFT code projects the states on free atoms' orbitals, made orthogonal by Löwdin's method, and our own script averages over energy, so counts and shares are approximate.", "A shell's centre is the mean energy of the middle 80% of its filled states, over all its element's atoms, and its marks are the means around their 10% and 90% points. Its count includes its share of the bonds, so a formally empty shell has one too.", "Energies are from the Fermi level, and states are counted down to −12 eV, or −17 for P 3p. A shell may have gaps between its marks, so its centre is a mean and needn't be a level. Weight in a distant band can pull a mark far out, and the centre too.", "Densities of states are of both spins, and are converged to about 5%, except beside narrow peaks and in dips. Those at the Fermi level are averaged over about 0.1 eV, so beside a steep edge they take in its tail.", "The rest of the states lies in shells that aren't named, such as most elements' outer s, or in no orbital, as between the atoms. Most metals' empty p shells aren't projected on, so their neighbours' counts and shares take in part of that weight.", "The remaining notes are on the crystal's structure and ground state.", "r²SCAN puts the magnetic metals Cr, Fe and Co too low in energy beside many of their compounds, so one that has been made can seem unstable, most of all where that element is among its competing phases."], "caution": "The crystal's structure or ground state is in some doubt; see the notes after the results.", "structure": {"cell": {"a": 3.125, "c": 5.756}, "sites": [["Co", "1a", 0, 0, 0], ["Co", "2g", 0, 0.5, 0.3666], ["P", "2g", 0, 0.5, 0.745]], "relaxed_in": "r²SCAN", "starting_structure": "a calculated one from the Alexandria database"}, "values": {"filled_shells": {"Co 3d": {"electrons_per_atom": 8.0, "centre_eV": -1.78, "lower_mark_eV": -4.6, "upper_mark_eV": -0.4}, "P 3p": {"electrons_per_atom": 3.6, "centre_eV": -4.99, "lower_mark_eV": -7.1, "upper_mark_eV": -2.2}}, "states_at_the_fermi_level_per_eV_per_atom": 0.66, "mean_states_per_eV_per_atom_in_ranges_from_the_fermi_level": {"−1.5 to 0 eV": 1.69, "−0.3 to 0 eV": 1.14, "0 to 0.3 eV": 0.46, "0 to 1.5 eV": 0.3}, "shares_at_the_fermi_level_percent": {"Co 3d": 81, "P 3p": 11, "the rest": 7}, "states_at_the_fermi_level_per_eV_per_atom_of_its_element": {"Co 3d": 0.9, "P 3p": 0.19}}, "ground_state": {"method": "r²SCAN", "program": "our DFT code", "energy_above_hull_meV_per_atom": 76, "magnetic_order": "ferromagnetic", "kind_of_order_is_decided_in_this_method": false}, "notes_on_the_results": {"notes": ["Within 1.5 eV of the Fermi level the density of states, per eV and atom and averaged over about 0.1 eV, is highest (2.36) at −0.70 eV. It stays above half of that from −1.43 to −0.18 eV. Within 1.5 eV of the Fermi level it is lowest (0.083) at +0.75 eV.", "The remaining notes are on the crystal's structure and ground state.", "The magnetic order is undecided, since the lowest states are too close to rank with confidence. DFT often gives a metal weak moments that the real one lacks, so this one's may not be real."]}, "run_times": {"this_property": ["Our DFT code, r²SCAN single point with density of states (5 atoms, 726 k-points, 5,292-point k-mesh for the density of states, spin-polarised): 32 s on 16 vCPUs (AMD EPYC)."]}}